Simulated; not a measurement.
{"formula": "Sc3Ni4Sn2Si2", "space_group": "Immm", "property": "Mössbauer parameters", "of": {"nucleus": "119Sn"}, "method": {"name": "r²SCAN", "program": "dft", "known_error": "In our tests its isomer shifts missed 27 measured ones by 0.12 mm/s on average, and its splittings were typically a quarter off, and too large for tin(II)."}, "notes": ["The parameters are for atoms at rest. Velocities are for the γ ray of 23.87 keV. The splitting has the sign of eQVzz, for the excited level's tabulated quadrupole moment Q of −132 mb (Stone, IAEA, INDC(NDS)-0833, 2021).", "The isomer shift is against CaSnO₃ or SnO₂, from the density at the nucleus by a straight line that is fitted to the measured shifts of 27 sites. How well it ranks similar crystals hasn't been tested.", "Spin–orbit coupling is left out, which can move the gradients at and beside Sn. In our tests it moved some heavy elements' by next to nothing, and Bi's in Bi₂Se₃ by over half."], "values": {"sites": {"Sn": {"isomer_shift_mm_per_s": 1.82, "quadrupole_splitting_mm_per_s": -0.88, "Vzz_1e21_V_per_m2": 10.5, "asymmetry": 0.14, "Vzz_axis": "along b (towards a neighbouring Sn)"}}}, "structure": {"cell": {"a": 3.924, "b": 6.699, "c": 13.305}, "sites": [["Sc", "2a", 0, 0, 0], ["Sc", "4j", 0.5, 0, 0.3648], ["Ni", "8l", 0, 0.305, 0.3106], ["Sn", "4h", 0, 0.2064, 0.5], ["Si", "4i", 0, 0, 0.2187]], "relaxed_in": "r²SCAN", "starting_structure": "a calculated one from the Open Quantum Materials Database"}, "ground_state": {"method": "r²SCAN", "program": "dft", "energy_above_hull_meV_per_atom": 38, "magnetic_order": "none"}, "notes_on_the_results": {"notes": ["By Löwdin's projections, Sn's valence shell holds 1.38 s and 3.30 p electrons, of which the p orbital along the axis of Vzz holds 0.96 electrons, and the two across it 1.17 each on average. These counts move charge from anions to cations, so they compare only between sites with like neighbours, and to about 0.03 electron. In our tests such counts followed large changes of a gradient, but not always those of about 10%. In a few test crystals an s electron was worth about +3.6 mm/s of shift, and a p electron −0.4."]}, "run_times": {"this_property": ["r²SCAN single point with electric field gradients (11 atoms, 1,080 k-points): 23 s on 16 vCPUs (AMD EPYC).", "r²SCAN single point with electric field gradients (11 atoms, 540 k-points): 48 s on 4 vCPUs (AMD EPYC).", "r²SCAN single point (11 atoms, 540 k-points): 47 s on 4 vCPUs (AMD EPYC).", "Together these used 12 vCPU-minutes."]}}